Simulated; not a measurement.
{"formula": "CaSiF6", "space_group": "Fm-3m", "property": "refractive index and optical absorption", "method": {"name": "r²SCAN by independent particles, moved to HSE06's gap, without excitons, local fields, phonons or spin–orbit coupling", "program": "dft", "known_error": "In our tests on 54 crystals with direct gaps over 1.2 eV, it missed the refractive index measured below the gap by 3% on average, while Abbe numbers were about a quarter too high, and absorption near the edge was often only half the measured."}, "notes": ["The onsets rest on HSE06's gap, which is too narrow in such halides, and leave out excitons, which lower a real edge and so take back part of that error. In our tests on five, that gap lay from 1.5 eV under the measured edge of absorption to 0.3 above it.", "The remaining notes are on the crystal's structure and ground state.", "The gap of a halide in r²SCAN is typically 25 to 35% too narrow, by our tests."], "structure": {"cell": {"a": 7.866}, "sites": [["Ca", "4a", 0, 0, 0], ["Si", "4b", 0.5, 0.5, 0.5], ["F", "24e", 0.2851, 0, 0]], "relaxed_in": "r²SCAN", "starting_structure": "a calculated one, made by putting other elements into a structure from the Materials Project or the Crystallography Open Database and relaxing it with the learned potential PET-OMat"}, "values": {"refractive_index_at_long_wavelengths": 1.33, "electronic_permittivity": 1.76, "refractive_index_at_589_nm": 1.33, "abbe_number": 130, "onset_of_direct_absorption_at_1_per_μm_eV": 10.59, "onset_above_band_gap_eV": 0.87, "onset_of_direct_absorption_at_10_per_μm_eV": 11.01, "direct_absorption_at_589_nm_per_μm": 0, "efficiency_of_an_ideal_solar_cell_0.5_μm_thick_by_direct_absorption_percent": 0.0}, "ground_state": {"method": "r²SCAN", "program": "dft", "energy_above_hull_meV_per_atom": 0, "magnetic_order": "none"}, "notes_on_the_results": {"notes": ["Every transition is moved up by 1.39 eV, which makes the least direct gap 9.72 eV, as in HSE06. That is also its band gap.", "The transition across r²SCAN's least direct gap, at Γ, is forbidden or nearly so: its Kane energy 2|p|²/m is under 0.01 eV. The first transition at that point whose mean Kane energy is 1 eV or more lies 0.88 eV higher.", "Direct absorption that is under 1 per μm, but can still matter in a thick piece, begins at the least direct gap of 9.72 eV.", "Up to 17 eV, the mean ε₂, smoothed, has peaks of 1.7 at 12.3 eV, 0.97 at 14.1 eV, 1.8 at 15.5 eV and 1.0 at 16.8 eV."]}, "run_times": {"this_property": ["HSE06 single point (8 atoms, 4×4×4 k-mesh): 6 s on 16 vCPUs (AMD EPYC).", "r²SCAN single point with independent-particle optics, 2 runs (8 atoms, 5×5×5 k-mesh): 4 s (1 k-point for the optics, 26 empty bands) and 14 s (37 empty bands) on 4 vCPUs (AMD EPYC).", "Together these used 2.8 vCPU-minutes."]}}